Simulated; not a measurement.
{"series": "Pairs of a vacancy of Ga with a defect on a site of Sb in zinc-blende GaSb, at the charge -2", "what_changes": "the partner", "about": "These values are gathered from the members' own records, and the series may have further members that aren't given here. A pair of members is compared in the methods that have both. The methods disagree on it if two put it in opposite orders, each by more than any stated margin, and it's otherwise too close to tell if one is within that margin. Signs are counted likewise. A percentage is null where the mean size is within the margin. Agreement between methods doesn't show that they're right.", "quantities": [{"quantity": "the relaxation volume with the Fermi level tied to the valence band's edge, in Å³", "methods_and_checks": ["Plane-wave PAW DFT, from supercells' stresses, with each method on its own lattice. Against measurements, and as a share of their mean size, HSE06 missed the volumes of 12 dopants in Si, Ge, GaAs and diamond by 20% on average, the pressure shifts of 16 levels in Si, Ge, GaAs and InP by 19%, and the traceless dipoles of 6 defects in Si and diamond by 26%, with every clear sign right. Most of those levels' shifts are largely the band's own. No other host was checked, and so no oxide or nitride."], "members": [{"member": "Te on a site of Sb", "HSE06": -18.5, "DD-r²SCAN": -17.6, "r²SCAN": -18.2}, {"member": "a vacancy of Sb", "HSE06": -35.5, "DD-r²SCAN": -35.6, "r²SCAN": -36.6}], "agreement": {"margin": 0.7, "all methods": {"on_each_member's_sign": {"agree": 2, "disagree": 0}, "on_each_pair's_order": {"agree": 1, "disagree": 0}}, "DD-r²SCAN against HSE06": {"on_each_member's_sign": {"agree": 2, "disagree": 0}, "on_each_pair's_order": {"agree": 1, "disagree": 0}, "mean_difference": 0.4, "mean_absolute_difference_as_percent_of_the_mean_size": 1.9, "mean_absolute_difference_in_changes_between_members_as_percent_of_their_mean_size": 5.9}, "r²SCAN against HSE06": {"on_each_member's_sign": {"agree": 2, "disagree": 0}, "on_each_pair's_order": {"agree": 1, "disagree": 0}, "mean_difference": -0.4, "mean_absolute_difference_as_percent_of_the_mean_size": 2.6, "mean_absolute_difference_in_changes_between_members_as_percent_of_their_mean_size": 8.2}}}]}